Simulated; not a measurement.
{"formula": "AgAuZn2", "space_group": "P4/mmm", "property": "optical response and colour of a metal", "method": {"name": "r²SCAN", "program": "dft", "known_error": "In our tests on 21 metals, its reflectance near 633 nm missed the measured one by 4 percentage points in the median, but by 19 to 28 in copper, TiN and AuAl₂, and in an earlier test by 38 in VN."}, "notes": ["The spectrum is that of independent particles, without local fields or spin–orbit coupling. The free electrons' damping isn't calculated, but taken as 0.1 eV. The transitions between bands are smeared by 0.1 eV, and their lifetimes, which would smooth peaks and dips, are left out.", "A reflectance is a flat surface's at normal incidence, and the colour is that of its mirror reflection in daylight. They and ε are means over polarisations. The film is free-standing and has that mean ε, and the sunlight is AM1.5G. The sphere is far smaller than the wavelength, and a value for a range is a mean over photon energy. The dip is the lowest clear local minimum from 390 to 750 nm, and its place is only rough.", "r²SCAN puts the filled d bands of Ag and Au too high, so any transitions from them begin too low, in a true metal by some tenths of an eV.", "The lowest plasmon is taken as the first energy at which ε₁ rises through zero with an ε₂ under 2, or under 5 if that zero is sharp."], "values": {"unscreened_plasma_energy_of_free_electrons_eV": 9.15, "least_unscreened_plasma_energy_over_polarisations_eV": 9.02, "polarisation_of_plasmon_and_onset": "none, as they are those of the mean ε", "lowest_plasmon_eV": null, "interband_onset_eV": null, "reflectance_percent": {"450 nm": 72, "550 nm": 70, "633 nm": 74, "650 nm": 75}, "permittivity_at_633_nm": {"ε1": -14, "ε2": 13}, "dip_in_reflectance": {"wavelength_nm": 550, "reflectance_percent": 70}, "interband_ε2": {"0.5 eV": 54, "0.75 eV": 17, "1 eV": 6.1, "1.25 eV": 3.4, "1.5 eV": 4.3, "2 eV": 12, "3 eV": 6.3, "5 eV": 3.6}, "plasmonic_quality_−ε1/ε2_at_633_nm": 1.1, "colour_CIELAB": {"L*": 88, "a*": 0, "b*": 0, "C*": 0}, "sunlight_absorbed_by_an_opaque_piece_percent": 17, "daylight_through_a_10_nm_film_percent": 27, "width_of_hyperbolic_range_eV": 0.0, "absorption_of_a_small_sphere_in_water_um2_per_um3": {"400 to 700 nm": 18, "700 to 1350 nm": 1.7}, "mean_interband_ε2_from_800_to_2500_nm": 12}, "structure": {"cell": {"a": 4.288, "c": 3.382}, "sites": [["Ag", "1a", 0, 0, 0], ["Au", "1c", 0.5, 0.5, 0], ["Zn", "2e", 0, 0.5, 0.5]], "relaxed_in": "r²SCAN", "starting_structure": "a calculated one from the Open Quantum Materials Database"}, "ground_state": {"method": "r²SCAN", "program": "dft", "energy_above_hull_meV_per_atom": 19, "magnetic_order": "none"}, "notes_on_the_results": {"notes": ["The free electrons' plasma energy is 9.15 eV (9.2 across c and 9.0 along c). The mean ε₁ first rises through zero at 7.11 eV, but with an ε₂ of 2.8 that is too damped to count as a plasmon. With such a loss a zero counts only if its width is under a fifth of its energy, and this one's width is 6.58 eV. The mean ε has no plasmon up to 22 eV.", "Up to 8 eV, the mean ε₂ of the transitions between bands has a local peak of 13 at 2.2 eV. It is already over 1 at 0.3 eV, the lowest energy that is looked at, so no onset is given.", "At 633 nm, depending on the polarisation, it reflects 74% across c and 72% along c, a contrast of 2 points.", "The absorption of a small sphere of it in water has no strong, clear peak between 0.5 and 5 eV, but rises to 130 μm² per μm³ by 5 eV. The sphere's plasmon needs ε₁ near −3.5 and a small ε₂.", "From 7.07 eV to 7.19 eV, ε₁ is negative for one polarisation and positive for another. But to count as hyperbolic it has to be larger in size than ε₂ in both, and no such range is 0.05 eV wide. Within that stretch it comes nearest at 7.14 eV, where ε is 0.06 + 2.9i across c and −0.05 + 2.6i along c.", "The remaining notes are on the crystal's structure and ground state.", "The crystal lies 19 meV per atom above another structure of this formula, a measured one (COD 2310025) in space group Fm-3m."]}, "run_times": {"this_property": ["r²SCAN single point with independent-particle optics (4 atoms, 882 k-points, 441-point k-mesh for the optics, 52 bands, k·p interpolation between the k-points): 30 s on 4 vCPUs (Intel Xeon)."]}}